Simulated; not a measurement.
{"formula": "ScAu2Zn4", "space_group": "P4_2/mnm", "property": "relaxed structure and formation energy", "method": {"name": "r²SCAN", "program": "our DFT code", "known_error": "On alloys and other crystals with few anions or none in our tests, it missed measured formation enthalpies by 0.05 eV per atom and volumes by 1.5% on average. Its competing phases and elements may have used any of our builds. Put on one zero, their energies agreed within 0.13 meV per atom in nine of ten, but about one magnetic run in fifty ended in another state."}, "notes": ["A learned potential took the relaxation's first steps, and DFT finished it. No distortion of lower symmetry was looked for, except any that an order of spins or orbitals brings, so the crystal may be unstable against one.", "The values with spin–orbit coupling rest on a further run, with no atom moved. All the others leave it out. In our tests on six compounds, our DFT code and VASP differed by 0.01 eV per atom on average in the coupling's effect on the formation energy.", "The hull is built from a list of measured and predicted phases of these elements, in the same method. Most of those were relaxed by a learned potential and then loosely by DFT, which in a few left the potential's cell as it was.", "In our tests the cohesive energies of 22 transition metals missed by 0.4 eV per atom on average, and a compound carries its elements' errors in proportion.", "The states at the Fermi level are averaged over about 0.1 eV.", "The formation energy is relative to hcp Sc (ferromagnetic in r²SCAN, unlike the real metal; the moments lower that metal by about 40 meV per Sc atom), fcc Au and hcp Zn.", "Our list of phases has no other structure of this formula, so none was compared."], "values": {"formation_energy_eV_per_atom": -0.362, "energy_above_hull_meV_per_atom": 45, "cohesive_energy_eV_per_atom": 2.76, "band_gap_eV": 0.0, "states_at_fermi_level_per_eV_per_atom": 0.32, "unenhanced_sommerfeld_coefficient_mJ_per_K2_per_mol_of_atoms": 0.76, "density_g_per_cm3": 9.91, "volume_Å3_per_atom": 16.77, "magnetic_order": "none", "formation_energy_with_spin_orbit_eV_per_atom": -0.381, "band_gap_with_spin_orbit_eV": 0.0, "states_at_fermi_level_with_spin_orbit_per_eV_per_atom": 0.33, "dimensions_of_bonding": 3, "is_polar": false, "nearest_neighbours_Å": {"Au–Zn": 2.57, "Sc–Au": 2.95}, "neighbours": {"Sc": "6 Au (4 at 2.95 and 2 at 3.21 Å) and 4 Zn at 3.06 Å", "Au": "6 Zn (2 at 2.57 and 4 at 2.62 Å) and 3 Sc (2 at 2.95 and 1 at 3.21 Å)", "Zn": "3 Au (1 at 2.57 and 2 at 2.62 Å), 6 Zn (1 at 2.60, 1 at 2.65 and 4 at 2.82 Å) and 1 Sc at 3.06 Å"}, "lowest_mixture_of_other_formulas": [{"formula": "Sc2Zn17", "space_group": "R-3m", "share_of_atoms": 0.374, "formation_energy_eV_per_atom": -0.212, "structure_is_by_analogy": true}, {"formula": "AuZn3", "space_group": "Pm-3n", "share_of_atoms": 0.315, "formation_energy_eV_per_atom": -0.18, "structure_is_from": "the Materials Project"}, {"formula": "ScAu2", "space_group": "I4/mmm", "share_of_atoms": 0.31, "formation_energy_eV_per_atom": -0.874, "structure_is_from": "the Materials Project"}], "energy_above_that_mixture_meV_per_atom": 45}, "structure": {"cell": {"a": 7.405, "c": 4.282}, "sites": [["Sc", "2a", 0, 0, 0], ["Au", "4f", 0.3066, 0.3066, 0], ["Zn", "8i", 0.1372, 0.6099, 0]], "relaxed_in": "r²SCAN", "before_relaxation": {"source": "a calculated one from the Alexandria database", "space_group": "P4_2/mnm", "cell": {"a": 7.464, "c": 4.37}, "sites": [["Sc", "2a", 0, 0, 0], ["Au", "4f", 0.3141, 0.3141, 0], ["Zn", "8i", 0.135, 0.6139, 0]]}}, "notes_on_the_results": {"notes": ["No lower state came from starting with parallel or opposed spins."]}, "run_times": {"relaxation_and_ground_state": ["The learned potential PET-MAD, first guess at the structure, which DFT may not use (14 atoms): 13 s on 4 vCPUs (AMD EPYC).", "Our DFT code, r²SCAN single point, 7 runs (14 atoms): from 14 s (128 k-points, light settings) to 31 s (384 k-points) on 4 vCPUs, summing to 2.7 min.", "Our DFT code, r²SCAN single point, 4 runs (28 atoms, spin-polarised, light settings): from 17 s to 45 s (both of those: 64 k-points) on 16 vCPUs, summing to 1.8 min.", "Our DFT code, r²SCAN relaxation (14 atoms, 160 k-points, 5 steps): 9 s on 16 vCPUs (AMD EPYC).", "Our DFT code, r²SCAN single point with band energies (14 atoms, 180 k-points, bands at 118 k-points): 23 s on 16 vCPUs (Intel Xeon).", "Our DFT code, r²SCAN single point with density of states (14 atoms, 108 k-points, 864-point k-mesh for the density of states): 10 s on 16 vCPUs (AMD EPYC).", "Our DFT code, r²SCAN+SOC single point with density of states (14 atoms, 108 k-points, 864-point k-mesh for the density of states): 29 s on 16 vCPUs (AMD EPYC).", "Together these used 58 vCPU-minutes."]}}